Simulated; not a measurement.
{"formula": "La3ZnAlS7", "space_group": "P6_3", "property": "surface energy and band edges", "of": {"face": "(1 1 -2 1)", "terminations": ["S, with S at 0.36 Å and S at 0.89 Å beneath it as cut", "S, with S at 0.56 Å and Al at 0.89 Å beneath it as cut"]}, "method": {"name": "r²SCAN on a slab", "program": "dft"}, "notes": ["The cut isn't flat, but goes round some atoms.", "The cut breaks 12.7 La–S (2.87 to 3.46 Å) and 0.7 Al–S (2.25 Å) bonds per nm², for the two new faces together.", "The slab's two sides differ, so its energy and stress are their means, and any pair of numbers is in the order of the terminations.", "The slab is bare and stoichiometric. A learned potential (PET-OMat) chose its cut.", "The remaining notes are on the crystal's structure and ground state.", "The gap in r²SCAN is typically 20 to 30% too narrow, by our tests."], "caution": "Some of these results are doubtful; see the notes after them.", "structure": {"cell": {"a": 10.277, "c": 6.118}, "sites": [["La", "6c", 0.1377, 0.3752, 0], ["Zn", "2a", 0, 0, 0.0635], ["Al", "2b", "1/3", "2/3", 0.4189], ["S", "2b", "1/3", "2/3", 0.7827], ["S", "6c", 0.0927, 0.2486, 0.5334], ["S", "6c", 0.1037, 0.5831, 0.2723]], "relaxed_in": "r²SCAN", "starting_structure": "a calculated one from the Materials Project", "slab": {"atoms": 120, "thickness_A": 19.7, "surface_cell": {"a": 11.96, "b": 11.96, "gamma": 96.2}}}, "values": {"mean_surface_energy_J_per_m2": null, "ionisation_energy_eV": null, "electron_affinity_eV": null}, "ground_state": {"method": "r²SCAN", "program": "dft", "energy_above_hull_meV_per_atom": 7, "magnetic_order": "none"}, "notes_on_the_results": {"notes": ["As cut, the slab has an electric field inside, from a polar cut or from charge that passes between its sides, and it wasn't relaxed. Another termination of this face needn't have one. Such a field tilts a slab's levels, and makes its energy depend on its thickness. So its figures are unreliable, and none is given as a value.", "The remaining notes are on the crystal's structure and ground state.", "The crystal's relaxation moved far from the starting structure."], "on_the_method": {"known_error": "None applies, since it gives no value."}}, "run_times": {"this_property": ["The learned potential PET-OMat, first guess at the structure, which DFT may not use (24 atoms): 9 s on 4 vCPUs (Intel Xeon).", "The learned potential PET-OMat, screening and relaxations of candidate slabs, 4 runs (at most 128 atoms): from 87 s (1 face) to 9.4 min (13 faces) on 16 vCPUs, summing to 15 min.", "r²SCAN single point, 11 runs: from 12 s (48 atoms, 4 k-points, cell with vacuum) to 8.2 min (120 atoms, 25 k-points, cell with vacuum) on 16 vCPUs (AMD EPYC), summing to 16 min.", "r²SCAN single point, 2 runs: 41 s (48 atoms, 2 k-points, cell with vacuum) and 44 s (24 atoms, 40 k-points) on 4 vCPUs (AMD EPYC).", "r²SCAN single point, 4 runs: from 20 s (24 atoms, 16 k-points) to 3.7 min (48 atoms, 8 k-points, cell with vacuum) on 4 vCPUs, summing to 5.0 min.", "r²SCAN relaxation in a fixed cell (48 atoms, 6 k-points, cell with vacuum, 5 steps): 29 s on 16 vCPUs (AMD EPYC).", "r²SCAN relaxation in a fixed cell, 5 runs (cell with vacuum): from 25 s (48 atoms, 3 k-points, 5 steps) to 46 s (72 atoms, 6 k-points, 6 steps) on 16 vCPUs (AMD EPYC), summing to 2.7 min.", "r²SCAN single point with band energies, 3 runs (72 atoms, cell with vacuum): from 48 s (4 k-points, bands at 6 k-points) to 2.6 min (8 k-points, bands at 14 k-points) on 16 vCPUs (AMD EPYC), summing to 5.4 min.", "r²SCAN single point with band energies, 2 runs (24 atoms, bands at 1 k-point): 16 s (16 k-points) and 27 s (36 k-points) on 4 vCPUs (AMD EPYC).", "HSE06 single point with band energies (24 atoms, 36 k-points, bands at 4 k-points): 46 s on 32 vCPUs (AMD EPYC).", "HSE06 single point, 3 runs (48 atoms, cell with vacuum): from 58 s (2 k-points) to 73 s (4 k-points) on 16 vCPUs (AMD EPYC), summing to 3.3 min.", "Together these used 12 vCPU-hours.", "These runs were for 4 cuts of its faces together."]}}